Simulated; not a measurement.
{"formula": "PrNdPm2N4", "space_group": "P2/m", "property": "effective masses", "method": {"name": "r²SCAN without spin–orbit coupling or phonons, as the bare bands' conductivity masses, averaged over each edge's carriers at 300 K", "program": "Our DFT code and BoltzTraP2 26.3.1"}, "notes": ["A carrier's mass is the harmonic mean over directions.", "The distance to the next band is the least at one k-point, among the states within 0.1 eV of the edge.", "Real 4f levels, which are left out, can lie within the gap, and then take the place of a band edge.", "Coordinates of k are in the reciprocal axes of the conventional cell.", "The remaining notes are on the crystal's structure and ground state.", "Pr, Nd and Pm are calculated as trivalent, with their 4f electrons held in the core, so those moments and levels are left out. Their PAW files are pslibrary's, regenerated with an added f projector that was set by agreement with VASP."], "caution": "Some of these results are doubtful; see the notes after them.", "structure": {"cell": {"a": 6.3, "b": 3.637, "c": 6.302, "beta": 109.46}, "sites": [["Pr", "1a", 0, 0, 0], ["Nd", "1e", 0.5, 0.5, 0], ["Pm", "1f", 0, 0.5, 0.5], ["Pm", "1g", 0.5, 0, 0.5], ["N", "2m", 0.2501, 0, 0.7469], ["N", "2n", 0.2525, 0.5, 0.2541]], "relaxed_in": "r²SCAN", "starting_structure": "a calculated one from the Alexandria database"}, "values": {"electron_mass_mₑ": 0.12, "electron_masses_by_direction_mₑ": {"at 2° from [10−1]": 0.13, "across that direction": 0.12}, "electron_density_of_states_mass_mₑ": 0.36, "effective_density_of_conduction_states_at_300_K_per_cm3": 5.4e+18, "conduction_bottom_at": "zone-boundary point k = (0.5, 0.5, −0.5)", "distance_to_the_next_conduction_band_eV": 0.0, "hole_mass_mₑ": 0.48, "hole_masses_by_direction_mₑ": {"along b": 0.47, "along [101]": 0.47, "along [10−1]": 0.49}, "hole_density_of_states_mass_mₑ": 1.2, "effective_density_of_valence_states_at_300_K_per_cm3": 3.3e+19, "valence_top_at": "Γ", "distance_to_the_next_valence_band_eV": 0.0}, "ground_state": {"method": "r²SCAN", "program": "our DFT code", "energy_above_hull_meV_per_atom": 3, "magnetic_order_without_4f_moments": "none"}, "notes_on_the_results": {"notes": ["The conduction band comes within 0.02 eV of its bottom at Γ too.", "Two bands meet at the conduction bottom, to within 5 meV.", "Three bands meet at the valence top, to within 5 meV.", "The gap of these bands, 0.13 eV, is well under HSE06's, 0.58, so a light band's mass is probably too light.", "A check of the slopes at some points suggests that the interpolation makes the holes about 10% too heavy.", "The remaining notes are on the crystal's structure and ground state.", "In r²SCAN, a gap as narrow as this crystal's is often half the real one, or less."], "on_the_method": {"known_error": "These bands' gap is far from HSE06's, which our tests don't cover, and a light band's mass can then be off by a factor of two or more."}}, "run_times": {"this_property": ["Our DFT code, r²SCAN single point with band energies, 2 runs (8 atoms, 168 k-points): 13 s (bands at 1 k-point) and 14 s (bands at 113 k-points) on 4 vCPUs (Intel Xeon).", "Our DFT code, r²SCAN single point with band energies, 4 runs (8 atoms, 168 k-points): from 8 s (bands at 265 k-points) to 13 s (bands at 320 k-points) on 16 vCPUs (Intel Xeon), summing to 42 s.", "BoltzTraP2, band interpolation and Boltzmann transport (8 atoms, 7 bands, 641 irreducible k-points): 7 s on 4 vCPUs (AMD EPYC).", "Together these used 13 vCPU-minutes."]}}